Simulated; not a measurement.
{"formula": "Rb2Sc2TiS6", "space_group": "C2/m", "property": "electric field gradients and quadrupole couplings", "method": {"name": "r²SCAN+rVV10", "program": "dft", "known_error": "In our tests on 74 crystals, 83 quadrupole couplings of various elements lay typically 10% from the measured ones, and within 25% four times in five, though small ones can be far off."}, "notes": ["The gradients are for atoms at rest. Vzz is the tensor's principal value of largest size. A coupling is the size of eQVzz/h, for the isotope's tabulated quadrupole moment Q (Stone, IAEA, INDC(NDS)-0833, 2021). A site's number counts its element's sites in the structure's order.", "The remaining notes are on the crystal's structure and ground state.", "The gap in r²SCAN+rVV10 is typically 20 to 30% too narrow, by our tests."], "structure": {"cell": {"a": 6.378, "b": 11.01, "c": 8.037, "beta": 105.91}, "sites": [["Rb", "4g", 0, 0.17, 0], ["Sc", "4h", 0, 0.3329, 0.5], ["Ti", "2c", 0, 0, 0.5], ["S", "4i", 0.2578, 0, 0.3207], ["S", "8j", 0.2227, 0.1586, 0.6804]], "relaxed_in": "r²SCAN+rVV10", "starting_structure": "a calculated one from the Alexandria database"}, "values": {"sites": {"Rb": {"Vzz_1e21_V_per_m2": -7.77, "asymmetry": 0.1, "isotope": "87Rb", "quadrupole_coupling_size_MHz": 25.1, "highest_NQR_line_MHz": 12.6}, "Sc": {"Vzz_1e21_V_per_m2": 0.161, "asymmetry": 0.55, "Vzz_axis": "at 34° to its shortest bond (to S)", "isotope": "45Sc", "quadrupole_coupling_size_MHz": 0.856, "highest_NQR_line_MHz": 0.178}, "Ti": {"Vzz_1e21_V_per_m2": -0.38, "asymmetry": 0.56, "isotope": "49Ti", "quadrupole_coupling_size_MHz": 2.26, "highest_NQR_line_MHz": 0.469}, "S1": {"Vzz_1e21_V_per_m2": 2.24, "asymmetry": 0.27, "isotope": "33S", "quadrupole_coupling_size_MHz": 3.76, "highest_NQR_line_MHz": 1.9}, "S2": {"Vzz_1e21_V_per_m2": 1.99, "asymmetry": 0.22, "isotope": "33S", "quadrupole_coupling_size_MHz": 3.34, "highest_NQR_line_MHz": 1.68}}}, "ground_state": {"method": "r²SCAN+rVV10", "program": "dft", "energy_above_hull_meV_per_atom": 9, "magnetic_order": "none"}, "run_times": {"this_property": ["r²SCAN+rVV10 single point with electric field gradients (11 atoms, 180 k-points): 11 s on 16 vCPUs (Intel Xeon)."]}}